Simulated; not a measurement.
{"reaction": "[SnH2]2 → 2 SnH2", "what": "Splitting the dimer of tin dihydride, in the gas", "about": "Each species is calculated as one uncharged molecule in vacuum, in its lowest form found, whatever its form in a real solid, liquid or vapour. Molecules are chosen to fill series, and some have never been made.", "series": ["Splitting the dimer of MH2, in the gas", "Splitting the dimer of SnZ2, in the gas"], "method": {"program": "The DFT code, in Gaussian basis sets, with all electrons and scalar relativity (X2C).", "structures": "Shapes, conformers and spins were searched with the learned potential OrbMol-v2. The lowest few of each spin were then relaxed in PBE0-D3(BJ), which also gave the harmonic vibrations. That used x2c-TZVPPall on C and H, and the energies' basis on other atoms.", "energies": "Single points on those structures, each with a search for lower electronic states, in x2c-TZVPPall (quadruple zeta from K on) with added diffuse functions, and with no counterpoise correction. Open shells are unrestricted, and so is a singlet where that lowers it. Each species has the spin that is lowest in ωB97M-V, which is the main method. ωB97M(2) is a double hybrid.", "CCSD(T)": "On restricted Hartree–Fock orbitals, in x2c-TZVPPall, plus MP2's change on going to x2c-QZVPPall with added diffuse functions. Hf to Hg instead have cc-pwCVTZ-PP and cc-pwCVQZ-PP, with core potentials. The valence is correlated, with any shells just under it, and the rest is frozen. It isn't extrapolated to a complete basis.", "thermal_terms": "An ideal gas at 1 bar, of rigid rotors with PBE0-D3(BJ)'s unscaled harmonic vibrations. The entropy of modes under about 100 cm⁻¹ is damped by Grimme's formula. Only one conformer counts, so entropies and free energies of floppy molecules are rough. All the methods share these terms, and the spin–orbit shift.", "charges_and_bond_orders": "Intrinsic charges and spin populations come from the DFT code's own form of intrinsic atomic orbitals, and bond orders are Wiberg–Mayer indices in similar orbitals.", "spin_orbit_coupling": "Its shift is that of self-consistent two-component PBE0, in a triple-zeta basis with spin–orbit core potentials on heavy atoms. A light degenerate radical has its first-order lowering instead, and a free F, Cl or Br atom has its hydride's shift plus that lowering (an atom's from the DFT code's built-in PBE atom)."}, "check_against_measurements": "This reaction counts as unchecked, as the check had too few cases like it. On 20 measured enthalpies of splitting dimers (halides of Li, Na, K, Al, Ga, In, Sn and Fe, and Al2Me6), ωB97M-V is off by a mean of 5 kJ/mol (3.1%), and passes the marks that were set beforehand.", "check_of_the_search": "Of 139 random reactions that were searched again, with 2.5 times the effort and other random starts, 0 of 263 species and 2 of 32 saddles came out over 4 kJ/mol lower. The largest fall in a barrier was 41 kJ/mol (13%). The reaction enthalpies moved by a mean of 0.1 kJ/mol (0.04%). That leaves out 1 whose repeat hadn't ended.", "products_less_reactants": {"enthalpy_at_298_K_kJ_per_mol": {"ωB97M-V": 148.2, "PBE0-D3(BJ)": 166.3, "r²SCAN-D4": 173.1, "ωB97M(2)": 155.4, "CCSD(T)": 152.4}, "agreement": "The 5 values agree on its sign. They span 25 kJ/mol, or 17% of ωB97M-V's.", "its_parts_kJ_per_mol": {"ωB97M-V electronic energy": 159.5, "spin–orbit shift": -1.5, "PBE0-D3(BJ) zero-point energy": -15.2, "heating to 298 K": 5.5}, "PBE0-D3(BJ)_entropy_at_298_K_J_per_mol_K": 149, "ωB97M-V_Gibbs_energy_at_1_bar_kJ_per_mol": {"298 K": 104, "500 K": 73, "700 K": 44}, "D3(BJ)_dispersion's_part_of_PBE0's_value_kJ_per_mol": 6.9}, "ceilings_on_the_rate": {"method": "A rough ceiling, as no path was searched: the equilibrium constant, times the rate at which the two products would rejoin if every collision of hard spheres 5 Å across did so, and at most kT/h. A barrier to rejoining, a change of spin or the need to line up makes the real rate lower, perhaps by powers of ten. It's the forward rate alone, in the high-pressure limit, so a small molecule at a reactor's pressure can be far slower, and a surface far faster. The rates aren't checked against measurements, and an error of 10 kJ/mol changes one 8-fold at 300 °C. The methods share their entropies, whose error can be tenfold too, and isn't in the spread.", "200 °C": {"log10_of_the_rate_per_s": {"ωB97M-V": 0.8, "PBE0-D3(BJ)": -1.1, "r²SCAN-D4": -1.9, "ωB97M(2)": 0.1, "CCSD(T)": 0.4}, "spread_across_methods_in_powers_of_ten": 2.7, "in_ωB97M-V": {"set_by": "the products' parting", "ΔH_kJ_per_mol": 148, "log10_of_the_prefactor_of_exp(−ΔH/RT)_per_s": 17.2}}, "300 °C": {"log10_of_the_rate_per_s": {"ωB97M-V": 3.6, "PBE0-D3(BJ)": 2.0, "r²SCAN-D4": 1.4, "ωB97M(2)": 3.0, "CCSD(T)": 3.3}, "spread_across_methods_in_powers_of_ten": 2.3, "in_ωB97M-V": {"set_by": "the products' parting", "ΔH_kJ_per_mol": 147, "log10_of_the_prefactor_of_exp(−ΔH/RT)_per_s": 17.0}}, "400 °C": {"log10_of_the_rate_per_s": {"ωB97M-V": 5.6, "PBE0-D3(BJ)": 4.2, "r²SCAN-D4": 3.7, "ωB97M(2)": 5.0, "CCSD(T)": 5.3}, "spread_across_methods_in_powers_of_ten": 1.9, "in_ωB97M-V": {"set_by": "the products' parting", "ΔH_kJ_per_mol": 146, "log10_of_the_prefactor_of_exp(−ΔH/RT)_per_s": 16.9}}}, "species": [{"species": "[SnH2]2", "name": "tin dihydride dimer", "formula": "H4Sn2", "spin": "singlet", "starts_relaxed": {"by the learned potential": 48, "by DFT, until clearly higher": 5}, "in_PBE0-D3(BJ)": {"bonds_to_the_centre": [{"ligand": "H", "count": 2, "distances_Å": {"Sn–H": 1.775}, "bond_order": 0.96, "relaxed_force_constant_N_per_m": 174, "ligand's_intrinsic_charge_e": -0.17}, {"ligand": "H", "count": 2, "binds": "bridging", "distances_Å": {"Sn–H": [1.949, 1.95]}, "sum_of_those_bonds'_orders": 0.94, "ligand's_intrinsic_charge_e": -0.15}], "angles_degrees": {"H–Sn–H": [74, 86]}, "distance_between_the_centres_Å": 3.119, "bond_order_between_the_centres": 0.46, "centre's_charge_e": {"intrinsic": 0.32, "Bader": 0.85}, "dipole_moment_D": 0.0, "highest_filled_level_eV": -6.34, "orbital_gap_eV": 3.81, "zero_point_energy_kJ_per_mol": 66.0, "entropy_at_298_K_J_per_mol_K": 310, "strongest_harmonic_infrared_bands_[cm⁻¹,km/mol]": [[514, 32], [696, 140], [1041, 107], [1248, 1384], [1728, 686]], "atoms_Å": "Sn 0.000 0.000 0.000; H -0.921 -1.482 0.323; H -1.568 0.605 -0.987; Sn -1.362 -0.072 -2.805; H -0.442 1.411 -3.129; H 0.205 -0.679 -1.816"}}, {"species": "SnH2", "name": "tin dihydride", "formula": "H2Sn", "spin": "singlet", "spins_tried": ["singlet", "triplet"], "starts_relaxed": {"by the learned potential": 18, "by DFT, until clearly higher": 6}, "in_PBE0-D3(BJ)": {"bonds_to_the_centre": [{"ligand": "H", "count": 2, "distances_Å": {"Sn–H": 1.774}, "bond_order": 0.97, "relaxed_force_constant_N_per_m": 176, "ligand's_intrinsic_charge_e": -0.16}], "angles_degrees": {"H–Sn–H": [91]}, "centre's_charge_e": {"intrinsic": 0.32, "Bader": 0.84}, "dipole_moment_D": 0.67, "highest_filled_level_eV": -6.62, "orbital_gap_eV": 3.63, "zero_point_energy_kJ_per_mol": 25.4, "entropy_at_298_K_J_per_mol_K": 230, "strongest_harmonic_infrared_bands_[cm⁻¹,km/mol]": [[786, 76], [1730, 846]], "atoms_Å": "Sn 0.000 0.000 0.000; H 1.169 0.105 -1.330; H 1.075 -1.102 0.882"}}], "notes_on_the_results": {"remarks": ["The dimer is bridged by 2 H."]}, "run_times": ["search over shapes, conformers and spins, with the learned potential OrbMol-v2, 2 runs (3 to 6 atoms): 14 to 39 s each on 4 vCPUs (AMD EPYC).", "PBE0-D3(BJ) relaxations and vibrations, in the DFT code, 2 runs (3 to 6 atoms): 38 to 265 s each on 4 vCPUs (AMD EPYC).", "single points in four functionals, with PBE0's charges and bond orders, in the DFT code, 2 runs (3 to 6 atoms): 17 to 72 s each on 4 vCPUs (AMD EPYC).", "PBE0 single points without and with spin–orbit coupling, in the DFT code, 2 runs (3 to 6 atoms): 4 to 8 s each on 4 vCPUs (AMD EPYC).", "CCSD(T) in a triple-zeta basis, and MP2 in a quadruple-zeta one, in the DFT code (6 atoms): 16 s on 8 vCPUs (AMD EPYC).", "CCSD(T) in a triple-zeta basis, and MP2 in a quadruple-zeta one, in the DFT code (3 atoms): 6 s on 4 vCPUs (AMD EPYC)."]}